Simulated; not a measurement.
{"defect": "a dangling bond on N, backed by two Ga and one Al", "passivant": "OH", "place": "1.1 Å into the Al₀.₂₅Ga₀.₇₅N from interface 2, the N face, (000-1), of Al₀.₂₅Ga₀.₇₅N under Si₃N₄", "stack": "Si₃N₄ on the polar faces of Al₀.₂₅Ga₀.₇₅N", "series": ["one dangling bond's passivants (at H163, a dangling bond on N, backed by two Ga and one Al) in a stack of Si₃N₄ on the polar faces of Al₀.₂₅Ga₀.₇₅N, by the passivant", "OH on the dangling bonds in a stack of Si₃N₄ on the polar faces of Al₀.₂₅Ga₀.₇₅N"], "model": "The clean cell has 292 atoms and is 11.5 × 11.5 Å in the plane. It repeats 12 Å of Al₀.₂₅Ga₀.₇₅N and 11 Å of amorphous Si₃N₄, with no vacuum. In the plane the Al₀.₂₅Ga₀.₇₅N has r²SCAN's lattice constant of GaN (a = 3.184 Å). About a quarter of each plane's cations are Al, at random, but its band edges are an ordered alloy's. The film is one small network of about 3.0 g/cm³, which stands in for the glass. 10% of its atoms are H, which its band edges and permittivity leave out. Interface 1 has ten Ga–N and three Al–N bonds to the film. Interface 2 has seven N–Si bonds to the film, with three threefold N atoms left unbonded to it. Both faces' bonding was chosen by counting electrons, to fill every bond and to offset the crystal's polarisation. In r²SCAN the highest filled level, which lies mostly on N in the film, is 0.5 eV over the channel's valence edge. The cell has one twofold N atom, five fourfold N atoms and one fivefold Si atom. The cell has the bonds of a model of Si₃N₄ on the polar faces of GaN. That is one of 48 networks that were annealed by switching bonds under a model of springs, with 21 H atoms on chosen sorts of site. The learned potential PET-MAD relaxed the lowest, and r²SCAN chose among eight for a low energy, a clean gap, a small field in the channel and a usual density. The cell was aged until 47 anneals and pushes with PET-MAD proposed nothing that r²SCAN put 0.01 eV lower. r²SCAN then relaxed its atoms and its period. A real interface has many local structures, and this is only one.", "method": "Plane-wave PAW DFT in our DFT code, with waves that fade out about a cutoff of 510 eV and end at 561, the one k-point (¼, ¼, ¼) and 0.01 eV of Gaussian smearing. The meta-GGA r²SCAN and the screened hybrid HSE06 each relaxed all the atoms, at a fixed lattice. The learned potential PET-MAD, which knows no charge, relaxed 12 starts of the bare defect and 80 with the passivant, and proposed their forms. Rough neutral single points, and then the relaxed states' orbitals, suggested which charges could be stable with the Fermi level between about 0.0 and 4.9 eV on HSE06's scale below. No charge past ±4 was tried, nor past ±2 in a cell that differs from the clean one only by an O atom or an added H. r²SCAN relaxed the likeliest forms, and any that were built by rule, with the charge +3, +2, +1, 0 or −1 when bare and +2, +1 or 0 with the passivant. In each charge that the passivated one held, it also relaxed any new form among the lowest two that another learned potential found from those forms and 32 or more distortions. For the passivated defect that search had two rounds, whose starts and forms are counted together, repeats included. The second had more and other distortions, and handed up to twice as many forms to r²SCAN. HSE06 relaxed the lowest of them, and further starts. Each charge's lowest state was then solved again with a free spin and a search for lower electronic states. A charge counts only if it stays at the defect, and its periodic images are removed by this study's own solution of Komsa and Pasquarello's model for layered dielectrics. The single points are only of the charges that HSE06 holds. So small a cell can't show a shallow level. A layer's band edges are calculated apart, in the same functional on a k-mesh, and lined up by the potential at its inner atoms. They are the bulk material's, and lack a thin layer's confinement, though a monolayer's are those of the lone sheet. A crystal's have r²SCAN's shift from spin–orbit coupling, which nothing else has, and a glass's lie in the tails of its bands. No energy has vibrations or temperature.", "known_errors": "Against 10 measured activation energies of H₂'s reaction with dangling bonds and of the H's loss, with zero-point terms, HSE06 was 0.35 eV off on average (16% of their size). That missed our marks, but beat predicting no change between like cases. The others' mean misses were: HISS 0.36 eV (17%), r²SCAN 0.39 eV (18%). At the Si and Ge of a channel, its barriers counted from H₂ in the gas were on average 0.33 eV too low (21%), and its energies to free an H atom 0.48 eV too high (18%). Some of the measured barriers count from H₂ dissolved in the oxide, which could move that first error by 0.1 eV (6%) either way. Those are all in Si, SiGe, SiC or SiO₂, and no other material's, passivant's or step's energy was checked. r²SCAN's anharmonic X–H stretches were on average 2.6% from 12 measured ones, some of them on free surfaces. That failed our check, as it did no better between like cases than predicting no change. Against 10 measured levels of dangling bonds at Si and SiC under SiO₂, HSE06 was 0.58 eV off on average (28% of the gap). That failed our check, as it did no better between like cases than predicting no change. On Si its +1/0 levels were on average 0.31 eV too low (28%), and its 0/−1 levels 0.13 eV too high (12%). On SiC those of a C adatom over a second-layer C, which may not be the measured centre, were 2.01 eV too high (62%). On the hollow site, which was tried afterwards, its +1/0 level was 0.43 eV too low (13%), and its 0/−1 level 0.92 eV too high (28%). Against 46 measured levels of main-group defects in bulk crystals, placed in the middle of such stacks' channels, HSE06 gave a value for 43, and was 0.13 eV off on average (7% of the gap). That missed our marks, but beat predicting no change between like cases. Against 24 measured levels of transition metals placed likewise, HSE06 was 0.18 eV off on average (13% of the gap). That passed our check. Against 9 measured levels in insulators, which are less surely assigned, HSE06 gave a value for 7, and was 0.54 eV off on average (8% of the insulator's calculated gap), mostly too low. That missed our marks, but beat predicting no change between like cases. Against 36 measured valence offsets at insulators, HSE06 was 0.73 eV off on average (36% of their size), mostly too low. That missed our marks, but beat predicting no change between like cases. HSE06's isotropic hyperfine couplings were a median of 22% from 9 measured ones. That missed our marks, but beat predicting no change between like cases. This stack's HSE06 barrier for holes from Al₀.₂₅Ga₀.₇₅N into amorphous Si₃N₄, at its (0001) face, is 0.83 eV (19% of the latter layer's calculated gap) under one laboratory's measurement. This stack's HSE06 barrier for electrons from Al₀.₂₅Ga₀.₇₅N into amorphous Si₃N₄, at its (0001) face, is 0.70 eV (94%) over one laboratory's measurement. At the nitride's K centre (a dangling bond on Si with three N behind it), HSE06 had the neutral's spin on that Si, as measured, at 6 of 6 sites, and the measured negative U at 2 of 6 sites (with no value at 1). The mean of its two levels was 1.22 eV too low (27% of the gap). This is no independent check. A 4×4 k-mesh moved r²SCAN's formation energies of seven defects by up to 0.03 eV (about 1%) in a stack on Si that is 12 Å wide, and a Si vacancy's by 0.18 eV (about 5%) in one of 11 Å. The search for forms had one round unless the method says two, and it can miss a lower one, above all in a glass. After one round, a harder search put some charge over 0.1 eV lower in r²SCAN in 18 of 70 random defects, by 0.55 eV on average (19% of those formation energies) and up to 1.3. After two, a third round did so in 8 of 50 others, by 0.47 eV on average (23% of those formation energies) and up to 1.0. A state with fewer than two unpaired electrons had our DFT code's light search for lower electronic states, and its standard one lowered none of 180 such states. In 139 defects, VASP's r²SCAN levels on the same structures differed by 0.02 eV on average (0.8% of the first layer's HSE06 gap). In 73 cases drawn at random, a wider search from another seed found a passivated form over 0.1 eV lower in r²SCAN for 21, by up to 3.44 eV (74% of its binding energy). In 69 cases, VASP's r²SCAN binding energy on the same structures differed by 0.03 eV on average (0.5%).", "notes": ["The stack was built round an H atom at this site, so a larger passivant may have less room than one that was there as the insulator grew.", "In each charge the search preferred forms in which the passivant stays as a cap on that atom. One with other bonds can be lower.", "In HSE06's charge +1 the group has come apart, as H294 has left it.", "Where a charge has rebonded, that goes into its binding and reaction energies too.", "In HSE06 the valence band of amorphous Si₃N₄ reaches into the gap of Al₀.₂₅Ga₀.₇₅N, to 0.48 eV, so a level or a Fermi level under that lies in that band.", "With the passivant: In HSE06's charge +1 every held start rebonded, so that the defect left the site at which it was made, or spread into the glass. A level to a charge that stayed includes that rearrangement, which needn't be undone when the carrier returns.", "With the passivant: A level within about 1 eV of an edge of amorphous Si₃N₄ may be that of a carrier which the glass traps by itself, beside the defect.", "With the passivant: In charge +1 it lies 0.2 Å into the amorphous Si₃N₄ from interface 2, the N face, (000-1), of Al₀.₂₅Ga₀.₇₅N under Si₃N₄.", "With the passivant: In charge 0 it lies 0.1 Å into the amorphous Si₃N₄ from interface 2, the N face, (000-1), of Al₀.₂₅Ga₀.₇₅N under Si₃N₄."], "conventions": "Edges, levels and orbitals count from each functional's own valence edge of Al₀.₂₅Ga₀.₇₅N, where that layer comes nearest to the bare defect. A built-in field makes that edge vary with depth, which moves any energy that changes the charge. A binding energy is what it takes to remove the passivant, and a reaction energy is negative where passivation gives energy off. An energy at an edge or at mid-gap has the Fermi level there in Al₀.₂₅Ga₀.₇₅N, and each defect in its lowest held charge. Atoms keep their numbers in the clean stack, added ones follow those, and z runs across the layers. Each near atom is at its periodic image nearest the defect, so a bond may cross the cell's edge. An IAO charge is an atom's charge in our DFT code's intrinsic atomic orbitals.", "band_edges_eV": {"HSE06": {"Al₀.₂₅Ga₀.₇₅N": {"valence": 0.0, "conduction": 3.72}, "amorphous Si₃N₄": {"valence": 0.48, "conduction": 4.92}}, "HISS": {"Al₀.₂₅Ga₀.₇₅N": {"valence": 0.0, "conduction": 4.6}, "amorphous Si₃N₄": {"valence": 0.43, "conduction": 5.71}}, "TASK": {"Al₀.₂₅Ga₀.₇₅N": {"valence": 0.0, "conduction": 3.68}, "amorphous Si₃N₄": {"valence": 0.55, "conduction": 5.07}}, "r²SCAN": {"Al₀.₂₅Ga₀.₇₅N": {"valence": 0.0, "conduction": 2.9}, "amorphous Si₃N₄": {"valence": 0.56, "conduction": 4.12}}, "G₀W₀ from HSE06, in the bulk crystal, on HSE06's scale, with no like correction to the defect's levels": {"known_error": "G₀W₀'s edges aren't shown to be better than the hybrids'. It has no vertex terms or vibrations, its gap of Si is 1.41 eV, or 26% over the 1.12 measured at room temperature, and a start from r²SCAN made seven crystals' gaps 6 to 15% narrower.", "Al₀.₂₅Ga₀.₇₅N": {"valence": -0.83, "conduction": 3.66}}}, "binding_energy_eV": {"against a free OH radical": {"with both in charge 0": {"HSE06": 2.36, "HISS": 2.29, "r²SCAN": 2.33}, "at the valence edge": {"HSE06": 3.3, "HISS": 3.56, "r²SCAN": 2.77}, "at mid-gap": {"HSE06": 2.01, "HISS": 1.96, "r²SCAN": 1.9}, "at the conduction edge": {"HSE06": 0.15, "HISS": -0.34, "r²SCAN": 0.45}}}, "reaction_energy_at_mid-gap_eV": {"exchanging atoms with O₂ molecules and H₂ molecules": {"HSE06": -1.62, "HISS": -1.73, "r²SCAN": -1.45}, "from H₂O, giving off 1/2 H₂": {"HSE06": 0.99, "HISS": 1.03, "r²SCAN": 1.03}}, "effect on the gap of Al₀.₂₅Ga₀.₇₅N": {"bare, it has a deep level in the gap; with the passivant, it has a deep level in the gap, with a charge that has rebonded": ["HSE06", "HISS", "TASK", "r²SCAN"]}, "lowest_held_charges_as_the_Fermi_level_rises_through_that_gap": {"bare": {"HSE06": ["0", "−1"], "HISS": ["0", "−1"], "TASK": ["0", "−1"], "r²SCAN": ["0", "−1"]}, "passivated": {"HSE06": ["+1", "0"], "HISS": ["+1", "0"], "TASK": ["+1", "0"], "r²SCAN": ["+1", "0"]}}, "charge_transition_levels_eV": {"bare": {"0/−1": {"HSE06": 1.52, "HISS": 1.98, "TASK": 0.98, "r²SCAN": 1.02}}, "passivated": {"+1/0": {"HSE06": 0.95, "HISS": 1.27, "TASK": 0.44, "r²SCAN": 0.44}}}, "agreement_of_the_functionals": {"spread_of_the_binding_energy_at_mid-gap": "0.11 eV, or 5% of HSE06's binding energy", "all_give_the_reaction_with_the_elements_one_sign": true}, "bare_at_mid-gap_in_HSE06": [{"charge": "−1", "net_spin_moment_mu_B": 0, "atoms": [{"atom": "N11", "bonds_angstrom": {"Al23": 1.812, "Ga27": 1.845, "Ga24": 1.849}, "bond_angles_degrees": [111.2, 113.6, 118.0], "iao_charge": -1.0, "iao_charge_in_the_clean_stack": -0.88}], "largest_move_of_a_host_atom_angstrom": {"within 5 Å": 0.12, "beyond": 0.05}, "localised_orbitals": [{"eV": 1.12, "spin": "both", "filling": 1.0, "share_on_the_near_atoms": 0.86, "largest_shares": {"N11": 0.54, "N5": 0.1}}], "included_correction_for_periodic_images_eV": 0.12}], "passivated_in_HSE06": [{"charge": "+1", "net_spin_moment_mu_B": 1, "atoms": [{"atom": "O293", "bonds_angstrom": {"N11": 1.334}, "iao_charge": -0.28}, {"atom": "H294", "bonds_angstrom": {"N263": 1.045}, "iao_charge": 0.31}, {"atom": "N11", "bonds_angstrom": {"O293": 1.334, "Al23": 1.96, "Ga27": 1.99, "Ga24": 2.053}, "bond_angles_degrees": [100.4, 104.9, 108.4, 109.5, 116.2, 116.3], "iao_charge": -0.42, "iao_charge_in_the_clean_stack": -0.88}], "new_bonds_angstrom": {"N11–O293": 1.33, "N263–H294": 1.05}, "largest_move_of_a_host_atom_angstrom": {"within 5 Å": 0.19, "beyond": 0.07}, "hirshfeld_spins": {"O293": 0.57, "N11": 0.23}, "hyperfine_couplings_MHz": [{"atom": "O293", "isotope": "O-17", "isotropic": -51.1, "principal_values": [-261.8, 53.4, 55.0]}, {"atom": "Ga24", "isotope": "Ga-69", "isotropic": 114.2, "principal_values": [92.6, 94.8, 155.1]}, {"atom": "Si167", "isotope": "Si-29", "isotropic": -33.6, "principal_values": [-38.9, -31.1, -30.7]}, {"atom": "N11", "isotope": "N-14", "isotropic": 5.3, "principal_values": [-8.5, -7.8, 32.0]}], "localised_orbitals": [{"eV": -0.27, "spin": "down", "filling": 1.0, "share_on_the_near_atoms": 0.56, "largest_shares": {"O293": 0.23, "N11": 0.17}}, {"eV": 2.12, "spin": "down", "filling": 0.0, "share_on_the_near_atoms": 0.89, "largest_shares": {"O293": 0.5, "N11": 0.21}}], "included_correction_for_periodic_images_eV": 0.1}, {"charge": "0", "net_spin_moment_mu_B": 0, "atoms": [{"atom": "O293", "bonds_angstrom": {"H294": 0.986, "N11": 1.446}, "bond_angles_degrees": [107.3], "iao_charge": -0.47}, {"atom": "H294", "bonds_angstrom": {"O293": 0.986}, "iao_charge": 0.36}, {"atom": "N11", "bonds_angstrom": {"O293": 1.446, "Al23": 1.921, "Ga24": 1.945, "Ga27": 1.955}, "bond_angles_degrees": [100.1, 100.6, 110.4, 112.7, 114.5, 117.4], "iao_charge": -0.54, "iao_charge_in_the_clean_stack": -0.88}], "new_bonds_angstrom": {"N11–O293": 1.45, "O293–H294": 0.99}, "largest_move_of_a_host_atom_angstrom": {"within 5 Å": 0.12, "beyond": 0.02}, "included_correction_for_periodic_images_eV": 0.0, "near_atoms_angstrom": {"O293": [-0.25, -0.26, -0.34], "H294": [0.24, 0.49, -0.75], "N11": [0.02, -0.23, 1.08], "Ga24": [-1.32, 1.06, 1.65], "Ga27": [1.8, 0.34, 1.65], "H168": [0.65, -1.98, -1.35], "N263": [0.63, 2.07, -1.44], "Al23": [-0.44, -2.03, 1.57], "H161": [2.15, 2.04, 0.12], "Si196": [-0.86, 2.75, -0.88], "H164": [-2.96, 0.6, -0.05], "N12": [-0.89, 2.78, 0.87], "N256": [-1.75, 1.84, -2.19], "N5": [-2.1, -2.49, 1.09], "Si222": [-0.12, 1.68, -3.06], "N271": [0.0, -0.14, -3.57], "Si204": [2.38, 2.03, -1.93], "N39": [-1.31, 1.05, 3.57], "N42": [1.74, 0.33, 3.55], "N38": [-0.37, -1.96, 3.49], "Al56": [0.01, -0.21, 4.13]}}], "hydrogen's_vibrations_in_r²SCAN": {"charge": "0", "stretches_with_only_that_bond's_atoms_moving_per_cm": [{"bond": "O293–H294", "length_angstrom": 0.991, "with_H": {"harmonic": 3169, "anharmonic_fundamental": 2826}, "with_D": {"harmonic": 2307, "anharmonic_fundamental": 2128}}]}, "higher_forms_with_the_passivant": {"charge 0": {"r²SCAN": [{"eV_higher": 0.16, "net_spin_moment_mu_B": 0, "new_bonds_angstrom": {"N11–O293": 1.48, "O293–H294": 0.98}}]}}, "charges_tried_and_not_held_with_the_passivant": {"HSE06": {"+2": "the charge or a change of bonds went elsewhere in the stack"}, "r²SCAN": {"+2": "a hole lay in the stack's own filled states, wholly or in part"}}, "run_times": ["r²SCAN relaxation in our DFT code, 8 runs (291 to 292 atoms): 58 to 551 s each on 16 vCPUs (AMD EPYC, Intel Xeon).", "search of the defect's forms with the learned potential PET-MAD, 3 runs (291 to 293 atoms): 290 to 745 s each on 16 vCPUs (AMD EPYC, Intel Xeon).", "r²SCAN single point with a search for lower states in our DFT code, 3 runs (291 to 292 atoms): 137 to 347 s each on 16 vCPUs (AMD EPYC, Intel Xeon).", "r²SCAN rough single points on the proposed forms in our DFT code, 4 runs (291 to 293 atoms): 123 to 213 s each on 16 vCPUs (AMD EPYC, AMD EPYC 9755, Intel Xeon Platinum 8259CL).", "HSE06 relaxation in our DFT code (292 atoms): 342 s on 16 vCPUs (AMD EPYC).", "HSE06 single point with a search for lower states in our DFT code, 4 runs (291 to 292 atoms): 37 to 240 s each on one H200.", "HSE06 relaxation in our DFT code, 3 runs (291 atoms): 19 to 44 s each on one H200.", "HISS single point with a search for lower states in our DFT code, 3 runs (291 to 292 atoms): 59 to 66 s each on one H200.", "TASK single point with a search for lower states in our DFT code, 3 runs (291 to 292 atoms): 134 to 385 s each on 16 vCPUs (AMD EPYC, Intel Xeon).", "r²SCAN relaxation in our DFT code, 12 runs (293 atoms): 12 to 38 s each on one H100.", "relaxations with a learned potential, and not DFT, 4 runs (293 atoms): 12 to 18 s each on one shared H100.", "r²SCAN single point with a search for lower states in our DFT code, 4 runs (293 atoms): 12 to 42 s each on one H100.", "HSE06 relaxation in our DFT code, 3 runs (293 atoms): 24 to 78 s each on one H100.", "HSE06 single point with a search for lower states in our DFT code, 2 runs (293 atoms): 37 to 56 s each on one H100.", "HISS single point with a search for lower states in our DFT code, 2 runs (293 atoms): 59 to 94 s each on one H100.", "TASK single point with a search for lower states in our DFT code, 2 runs (293 atoms): 13 to 16 s each on one H100.", "r²SCAN displacements of hydrogen in our DFT code (293 atoms): 373 s on 16 vCPUs (Intel Xeon 6975P-C)."]}